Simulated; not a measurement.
{"formula": "La4Pd", "space_group": "I4/m", "property": "magnetic ground state among collinear orders", "method": {"name": "r²SCAN", "program": "dft", "known_error": "On metals with no moment on V to Ni or in an f shell in our tests, it told rightly whether a magnet has a net moment or is an antiferromagnet in 4 of 7, gave moments to 7 of 18 that have no magnetic order, and made weak magnets' moments several times too large. Its competing phases and elements may have used any of our builds. Put on one zero, their energies agreed within 0.13 meV per atom in nine of ten, but about one magnetic run in fifty ended in another state."}, "notes": ["The moments are spins alone, and a site's is that within a sphere whose radius is about 0.4 of its atom's shortest bond."], "caution": "Some of these results are doubtful; see the notes after them.", "structure": {"cell": {"a": 9.326, "c": 3.8}, "sites": [["La", "8h", 0.2406, 0.4262, 0], ["Pd", "2a", 0, 0, 0]], "relaxed_in": "r²SCAN", "starting_structure": "a calculated one from the Alexandria database"}, "values": {"magnetic_order": "antiferromagnetic", "kind_of_order_is_decided_in_this_method": true, "net_moment_μB_per_formula_unit": 0.0, "site_moments_μB": {"La": [0.1, -0.1]}, "list_of_orders": [{"order": "the ground state's order", "energy_meV_per_magnetic_atom": -16.0}, {"order": "parallel spins", "energy_meV_per_magnetic_atom": 0}]}, "ground_state": {"method": "r²SCAN", "program": "dft", "energy_above_hull_meV_per_atom": 51}, "notes_on_the_results": {"notes": ["By their coarse meshes of k-points, the list's energies can be several meV off.", "Spins are opposed in all of the La–La pairs at 3.56 Å and in none at 3.80 Å. The spins form (110) layers 1.0 to 2.4 Å apart, two up and two down. DFT often gives a metal weak moments that the real one lacks, so this one's may not be real.", "This is the lowest state found from eight collinear starts. The list's distances and energies, per La, are from rougher runs with fewer k-points, on the structure relaxed from parallel spins. With the two compared states relaxed and with the full k-points, this state lies 16.7 meV per La below parallel spins."]}}